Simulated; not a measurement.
{"formula": "Ca3Ni3Si2", "space_group": "Pnma", "property": "phonon-limited electrical resistivity", "method": {"name": "Harmonic phonons and their coupling to the electrons by linear response in PBEsol, without spin–orbit coupling, and then the Boltzmann equation, whose result our own script scales to the converged plasma energy", "program": "dft", "known_error": "In our tests on 16 compounds, which were without spin–orbit coupling, it gave 0.45 to 1.6 times the measured resistivities, and typically 0.75 times."}, "notes": ["The mesh of phonons stands for a supercell 12 Å wide. The electrons' smearing of 0.4 eV, with which the phonons were calculated, can hide a weak charge-density wave. For the sums over the Fermi surface, the phonons and their coupling were interpolated onto a much denser mesh.", "The resistivity that is given without an axis is the inverse of the conductivity's mean over directions, the mean free path is a mean too, and the plasma energy a root mean square.", "In our tests on 19 superconductors, which were without spin–orbit coupling, λ in PBEsol missed the value inferred from experiment by a factor of 1.4 on average.", "It's in PBEsol since the DFT code's linear response in r²SCAN, as we've set it up, could have outlasted the time that we give a run."], "caution": "Some of these results are doubtful; see the notes after them.", "structure": {"cell": {"a": 9.207, "b": 3.921, "c": 18.062}, "sites": [["Ca", "4c", 0.1078, 0.25, 0.0703], ["Ca", "4c", 0.1241, 0.25, 0.6833], ["Ca", "4c", 0.1437, 0.25, 0.4312], ["Ni", "4c", 0.3057, 0.25, 0.8076], ["Ni", "4c", 0.3747, 0.25, 0.3142], ["Ni", "4c", 0.4437, 0.25, 0.6926], ["Si", "4c", 0.1251, 0.25, 0.2502], ["Si", "4c", 0.1246, 0.25, 0.8909]], "relaxed_in": "r²SCAN", "starting_structure": "a measured one from the Crystallography Open Database"}, "values": {"resistivity_300K_microohm_cm": 50, "resistivity_by_axis_300K_microohm_cm": {"a": 68, "b": 25, "c": 160}, "resistivity_rise_300K_percent_per_K": 0.37, "resistivity_77K_microohm_cm": 6.9, "resistivity_of_8nm_wire_along_best_of_three_axes_300K_microohm_cm": 34, "current_weighted_mean_free_path_300K_nm": 5.5, "drude_lifetime_300K_fs": 17, "electronic_thermal_conductivity_by_wiedemann_franz_300K_W_per_m_K": 15, "plasma_energy_eV": 2.4, "plasma_energy_by_axis_eV": {"a": 2.1, "b": 3.3, "c": 1.3}, "root_mean_square_fermi_speed_1e6_m_per_s": 0.26, "states_of_both_spins_at_fermi_level_per_eV_per_atom": 0.63, "electron_phonon_coupling_lambda": 0.27, "transport_electron_phonon_coupling": 0.28, "phonon_energy_below_which_half_of_the_transport_coupling_lies_meV": 19, "phonon_energy_below_which_half_of_the_resistivity_at_77K_lies_meV": 16}, "ground_state": {"method": "r²SCAN", "program": "dft", "energy_above_hull_meV_per_atom": 0, "magnetic_order": "none"}, "notes_on_the_results": {"notes": ["The values aren't for the structure given, but for the one to which it relaxes again in PBEsol, where its volume is 2.3% smaller.", "The density of states is averaged over much less than 0.1 eV, and a mean over that range differs from it.", "In μΩ cm, the resistivity is 1207 times the transport coupling, λ_tr, over the square of the plasma energy in eV, times 0.94 for how fully 300 K excites the phonons, and times 0.89 for the rest: the current favours the states that scatter least, and the bands change within kT of the Fermi level. The rise with temperature and the value at 77 K are by Ziman's formula, which at 77 K lay 10 to 80% above the full Boltzmann equation in our tests.", "The wire is a square one along b, the best of three directions at right angles, whose walls scatter every electron diffusely. Wires in other directions may differ: in our two tests on cubic metals, they gave up to 7% more in NiAl, and about twice as much in ReO₃.", "The mean free path isn't scaled to the converged plasma energy, and its convergence with the mesh for the Fermi surface wasn't checked. With an eighth of the points on the mesh for the Fermi surface, the resistivity comes out within 1%, and the wire's differs by under 1%. The full mesh's density of states is within 3% of the converged one. The phonons' own mesh wasn't refined. At q = (0, 0, 0.5), q = (0, 0.5, 0.5), q = (0.5, 0, 0), q = (0.5, 0, 0.5), q = (0.5, 0.5, 0) and q = (0.5, 0.5, 0.5) in the reciprocal axes of the cell that is given, where a distortion would double the primitive cell, the phonons are merely interpolated, so an instability there could be missed."]}, "run_times": {"this_property": ["PBEsol single point (32 atoms, 16 k-points): 36 s on 4 vCPUs (Intel Xeon).", "PBEsol single point (32 atoms, 144 k-points): 18 s on 16 vCPUs (AMD EPYC).", "PBEsol relaxation (32 atoms, 72 k-points, 5 steps): 18 s on 16 vCPUs (AMD EPYC).", "PBEsol DFPT electron–phonon coupling with its ground state, Boltzmann resistivity and Eliashberg equations (32 atoms, 108 k-points, 4-point q-mesh, 2,048-point fine k- and q-mesh): 2.7 h on 60 vCPUs (Intel Xeon).", "Together these used 164 vCPU-hours."]}}